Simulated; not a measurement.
{"material": "amorphous SiO₂/largely crystalline HfO₂ with an oxide layer of 75% P and 25% Ta", "family": "dipole layers between amorphous silica and largely crystalline hafnia", "design": {"dopant": "Ta", "codopant": "P", "share": 75}, "added_cations_1e14_per_cm2": {"P": 5.44, "Ta": 1.81}, "method": "Learned potentials made this structure. NEP89 quenched the two films, and PET-MAD relaxed them, and then, with every mass set to 25 u, melted the middle of the stack at 5000 K, held it at 3200 K for 4.5 ps, cooled it to 1400 K in 9 ps and then to 100 K, and relaxed it. r²SCAN at 500 eV (PAW, Γ point, dipole correction) then relaxed it for up to 12 steps, towards 0.12 eV/Å. Atoms tagged 0 stayed where the potentials put them, and those tagged 2 moved as one body. The undoped stacks' and crystalline oxides' values were calculated beforehand in the DFT code, with the same PAW files. A threshold shift is the vacuum step of a blank, which is the same stack with a layer of HfO₂, less this stack's. In trials with P alone, no chain of bonds joined the silica to the hafnia in 3 of 16 cells. The shift of such a cell is that of two separate faces with the oxide between them, and not of a bonded gate stack.", "check_against_measurements": "This method missed its check: for six elements, differences between mean shifts were 0.32 V off, where 0.25 was allowed and predicting no change gives 0.44. That supports a large change's direction, and not its size. The other quantities are unchecked.", "limits": "There is no silicon channel, gate metal or fixed charge, and the layer was put at the interface by hand. The potentials have no explicit long-range electrostatics. PET-MAD's energies favour large dipoles more than r²SCAN's do, so it probably exaggerates differences between layers. The slab's free faces can set its gap. The melt's height is fixed by an assumed volume for each oxide, which the added thickness mostly repeats.", "note": "This is one small glass. Its step scatters from glass to glass by 0.6 to 1.2 V, depending on the layer, so only the mean of many is a prediction. A state's shares are as the DFT code divides it among the atoms, and another division would give other shares.", "zero_of_the_shifts": "The blank only adds HfO₂ to HfO₂, which should shift nothing, yet its vacuum step lies 0.26 ± 0.05 V from that of the stack with no layer, for an unknown cause. So the zero of these shifts is unsure by about that much, and those from the blank were mostly more negative than the measured ones.", "r2SCAN": {"vacuum_step_hafnia_less_silica_eV": -2.421, "slab_gap_eV": 3.233, "highest_filled_state_shares": {"O": 0.94, "Si": 0.0, "Hf": 0.02, "Ta": 0.0, "P": 0.04}, "lowest_empty_state_shares": {"O": 0.35, "Si": 0.0, "Hf": 0.13, "Ta": 0.52, "P": 0.0}, "threshold_shift_V": 0.525, "largest_force_left_eV_per_angstrom": 0.059, "dopants": {"P": {"effective_coordination_number": 3.77, "oxygen_bond_angstrom": 1.535, "share_of_its_oxygens_on_Si": 0.14, "share_of_its_oxygens_on_Hf": 0.52}, "Ta": {"effective_coordination_number": 5.43, "oxygen_bond_angstrom": 1.963, "share_of_its_oxygens_on_Si": 0.25, "share_of_its_oxygens_on_Hf": 0.58}}, "Si_O_Si_bridges": 45, "oxygens_on_one_Si": 6, "O_O_bonds": 0}, "structure_from_the_learned_potentials": {"cell_angstrom": [10.5, 10.5, 30.0], "elements": "O O O O Si Si O Si Si Si Si O O Si O O O O Si O O O Si O O O Si Si O Si Si Si Si O O O O Si O O O Si O Si O O O O Si O O O O O O Si Si O Si O O O O O Si O O O O Si O O Hf O O O O O O O O O O O O O O Hf O Hf O Hf O O Hf O O O O O Hf Hf O Hf O O O O O Hf O Hf Hf Hf O Hf O Hf O Hf O O O O O O Hf Hf Hf O Hf O O O Hf Hf Hf O O O O Hf Hf O Ta P P O O O O O O O Ta O O O O P O P P O O O O O O O P O", "tags": "1110011010111111010010010010010001010111011110111000001101001110101001011121111211222112221122121211212122222221122212121212111222121121211211121111111111111111111111111111", "positions_angstrom": [[1.326, 3.263, 10.5], [10.068, 7.444, 12.986], [7.468, 7.546, 12.823], [1.158, 9.436, 7.29], [10.282, 9.322, 8.097], [6.968, 6.064, 12.499], [3.393, 10.426, 12.858], [3.871, 9.848, 6.605], [0.458, 2.38, 11.54], [7.702, 5.45, 6.556], [3.853, 0.205, 9.525], [3.831, 6.98, 10.63], [1.005, 5.703, 11.362], [8.772, 8.411, 13.13], [4.756, 8.286, 12.667], [9.84, 3.198, 12.347], [6.388, 6.367, 6.357], [0.938, 9.778, 12.02], [8.786, 3.986, 8.949], [4.925, 8.612, 6.435], [10.186, 4.764, 9.236], [4.45, 1.598, 8.926], [5.206, 7.167, 7.118], [4.842, 2.893, 13.566], [5.641, 7.363, 8.683], [8.546, 9.056, 5.517], [3.66, 7.129, 12.249], [4.771, 2.083, 7.413], [7.656, 3.997, 5.822], [1.138, 4.774, 9.952], [1.164, 9.407, 5.679], [3.706, 4.853, 8.013], [9.131, 0.048, 5.92], [4.815, 4.947, 9.2], [3.899, 6.18, 7.077], [8.127, 3.437, 10.288], [9.299, 10.493, 7.549], [8.327, 3.546, 11.894], [5.894, 0.352, 13.007], [6.112, 5.447, 13.696], [9.624, 7.906, 7.636], [10.141, 10.082, 11.105], [2.172, 7.557, 12.724], [6.118, 1.904, 13.477], [2.526, 0.508, 10.401], [0.422, 7.996, 5.271], [10.123, 1.177, 10.795], [3.751, 5.644, 12.906], [5.167, 6.378, 9.9], [3.931, 3.467, 7.181], [6.352, 2.299, 7.281], [4.395, 0.877, 6.37], [0.125, 0.099, 5.213], [2.744, 9.601, 5.42], [4.867, 10.044, 10.645], [2.14, 0.352, 11.988], [9.46, 7.758, 6.001], [8.89, 9.582, 12.005], [7.792, 2.586, 6.627], [8.871, 6.288, 5.78], [8.235, 5.087, 12.33], [7.225, 2.553, 12.491], [6.245, 6.128, 11.051], [8.246, 1.367, 5.638], [4.805, 9.881, 12.289], [8.867, 2.793, 7.838], [1.544, 1.744, 12.546], [2.251, 5.004, 8.712], [7.91, 5.144, 8.162], [0.902, 6.548, 12.808], [3.472, 9.816, 8.193], [10.314, 9.315, 9.697], [2.141, 2.5, 19.429], [4.553, 1.123, 16.39], [1.617, 9.406, 24.784], [6.187, 7.813, 19.038], [6.281, 5.604, 17.744], [9.386, 2.877, 17.988], [5.842, 5.71, 20.542], [6.859, 5.907, 24.787], [3.414, 9.392, 20.683], [3.599, 4.188, 19.205], [1.931, 7.655, 22.967], [9.674, 9.41, 24.734], [9.671, 5.915, 24.742], [0.624, 2.491, 20.977], [0.642, 9.312, 20.907], [5.712, 0.658, 24.355], [4.462, 4.165, 22.774], [8.304, 5.911, 23.265], [3.702, 7.23, 18.738], [4.707, 7.645, 20.548], [4.461, 0.658, 22.769], [7.187, 4.16, 22.971], [5.163, 7.03, 17.172], [7.186, 0.659, 22.971], [3.334, 5.955, 21.074], [4.417, 5.918, 24.732], [8.638, 6.02, 21.161], [1.268, 0.693, 19.46], [5.716, 4.159, 24.359], [7.44, 9.325, 19.579], [7.186, 7.66, 22.973], [4.881, 0.641, 20.641], [1.935, 0.658, 22.967], [9.714, 0.659, 22.781], [9.673, 2.409, 24.736], [6.86, 9.41, 24.787], [1.932, 4.162, 22.961], [3.049, 9.407, 23.251], [4.418, 9.41, 24.724], [10.193, 0.631, 20.769], [1.894, 9.318, 19.106], [0.469, 0.657, 24.362], [9.713, 4.162, 22.782], [5.711, 7.659, 24.359], [3.927, 1.192, 18.963], [0.47, 4.158, 24.362], [8.066, 4.144, 19.754], [0.467, 7.656, 24.365], [1.072, 7.502, 19.175], [1.616, 5.904, 24.785], [8.616, 9.499, 21.169], [1.616, 2.411, 24.778], [4.322, 6.125, 15.668], [2.346, 1.984, 17.415], [7.675, 2.251, 19.227], [3.052, 5.909, 23.254], [8.302, 9.409, 23.263], [4.419, 2.41, 24.723], [9.959, 4.154, 20.664], [6.86, 2.409, 24.783], [6.784, 2.39, 17.428], [6.481, 0.582, 19.388], [8.304, 2.409, 23.261], [10.11, 7.555, 20.714], [3.051, 2.411, 23.249], [5.892, 9.316, 21.003], [8.629, 2.105, 21.057], [9.714, 7.656, 22.781], [0.667, 5.788, 20.863], [2.08, 5.803, 19.218], [7.61, 6.011, 19.16], [4.461, 7.658, 22.771], [4.703, 4.194, 20.727], [3.497, 0.948, 17.385], [9.393, 4.06, 17.038], [1.742, 5.819, 16.882], [8.401, 9.122, 14.596], [9.727, 0.871, 16.354], [6.911, 1.909, 14.948], [9.019, 0.412, 18.886], [5.694, 3.906, 15.818], [9.192, 5.343, 17.804], [4.477, 4.683, 14.401], [6.429, 8.254, 16.089], [2.584, 4.164, 15.13], [8.221, 3.814, 15.962], [0.967, 4.118, 19.082], [6.844, 2.981, 16.055], [3.408, 2.438, 21.152], [7.962, 8.373, 15.93], [9.596, 10.379, 17.404], [8.733, 7.143, 16.08], [0.214, 9.449, 17.778], [5.874, 2.741, 20.475], [3.003, 9.966, 17.525], [0.933, 5.768, 14.319], [0.147, 4.099, 16.061], [8.749, 7.719, 19.234], [1.423, 5.03, 15.636], [8.237, 9.472, 17.135]]}, "structure_after_r2SCAN": {"cell_angstrom": [10.5, 10.5, 30.0], "elements": "O O O O Si Si O Si Si Si Si O O Si O O O O Si O O O Si O O O Si Si O Si Si Si Si O O O O Si O O O Si O Si O O O O Si O O O O O O Si Si O Si O O O O O Si O O O O Si O O Hf O O O O O O O O O O O O O O Hf O Hf O Hf O O Hf O O O O O Hf Hf O Hf O O O O O Hf O Hf Hf Hf O Hf O Hf O Hf O O O O O O Hf Hf Hf O Hf O O O Hf Hf Hf O O O O Hf Hf O Ta P P O O O O O O O Ta O O O O P O P P O O O O O O O P O", "tags": "1110011010111111010010010010010001010111011110111000001101001110101001011121111211222112221122121211212122222221122212121212111222121121211211121111111111111111111111111111", "positions_angstrom": [[1.459, 3.211, 10.44], [10.211, 7.354, 12.816], [7.599, 7.484, 12.686], [1.158, 9.436, 7.29], [10.282, 9.322, 8.097], [7.136, 5.994, 12.353], [3.557, 10.351, 12.819], [3.871, 9.848, 6.605], [0.63, 2.339, 11.508], [7.702, 5.45, 6.556], [3.89, 0.185, 9.504], [3.897, 6.936, 10.576], [1.132, 5.661, 11.265], [8.931, 8.321, 12.935], [4.893, 8.187, 12.603], [10.034, 3.208, 12.284], [6.388, 6.367, 6.357], [1.041, 9.752, 12.046], [8.786, 3.986, 8.949], [4.925, 8.612, 6.435], [10.202, 4.706, 9.259], [4.45, 1.598, 8.926], [5.206, 7.167, 7.118], [5.08, 2.685, 13.33], [5.641, 7.363, 8.683], [8.546, 9.056, 5.517], [3.787, 7.048, 12.188], [4.771, 2.083, 7.413], [7.656, 3.997, 5.822], [1.178, 4.712, 9.91], [1.164, 9.407, 5.679], [3.706, 4.853, 8.013], [9.131, 0.048, 5.92], [4.843, 4.909, 9.171], [3.899, 6.18, 7.077], [8.159, 3.374, 10.266], [9.299, 10.493, 7.549], [8.509, 3.49, 11.836], [6.117, 0.172, 12.81], [6.32, 5.307, 13.541], [9.624, 7.906, 7.636], [10.285, 10.066, 11.073], [2.317, 7.486, 12.682], [6.359, 1.694, 13.306], [2.596, 0.474, 10.422], [0.422, 7.996, 5.271], [10.263, 1.157, 10.784], [3.935, 5.543, 12.771], [5.225, 6.331, 9.856], [3.931, 3.467, 7.181], [6.352, 2.299, 7.281], [4.395, 0.877, 6.37], [0.125, 0.099, 5.213], [2.744, 9.601, 5.42], [4.924, 9.954, 10.553], [2.268, 0.301, 12.013], [9.46, 7.758, 6.001], [8.991, 9.53, 11.874], [7.792, 2.586, 6.627], [8.871, 6.288, 5.78], [8.422, 5.051, 12.203], [7.5, 2.422, 12.444], [6.359, 6.059, 10.946], [8.246, 1.367, 5.638], [4.93, 9.767, 12.185], [8.867, 2.793, 7.838], [1.694, 1.713, 12.546], [2.251, 5.004, 8.712], [7.91, 5.144, 8.162], [1.049, 6.483, 12.676], [3.472, 9.816, 8.193], [10.442, 9.293, 9.68], [2.757, 2.013, 18.966], [5.102, 0.575, 15.911], [2.297, 8.926, 24.346], [6.738, 7.39, 18.669], [6.801, 5.266, 17.313], [9.776, 2.425, 17.405], [6.454, 5.225, 20.096], [7.54, 5.428, 24.348], [4.044, 8.931, 20.289], [4.17, 3.724, 18.763], [2.612, 7.176, 22.529], [10.355, 8.931, 24.296], [10.351, 5.435, 24.303], [1.279, 2.013, 20.533], [1.29, 8.814, 20.48], [6.392, 0.178, 23.917], [5.142, 3.685, 22.336], [8.984, 5.431, 22.826], [4.206, 6.847, 18.396], [5.312, 7.198, 20.165], [5.142, 0.178, 22.331], [7.868, 3.68, 22.533], [5.637, 6.698, 16.84], [7.866, 0.179, 22.532], [3.975, 5.457, 20.665], [5.098, 5.438, 24.294], [9.286, 5.533, 20.739], [1.945, 0.183, 19.054], [6.396, 3.68, 23.92], [8.04, 8.869, 19.186], [7.866, 7.18, 22.535], [5.508, 0.197, 20.195], [2.615, 0.178, 22.529], [10.394, 0.179, 22.342], [10.354, 1.929, 24.297], [7.541, 8.93, 24.348], [2.612, 3.682, 22.523], [3.73, 8.927, 22.812], [5.099, 8.93, 24.286], [10.864, 0.154, 20.34], [2.525, 8.778, 18.694], [1.149, 0.178, 23.924], [10.393, 3.682, 22.344], [6.392, 7.179, 23.921], [4.56, 0.708, 18.494], [1.15, 3.678, 23.924], [8.686, 3.696, 19.32], [1.147, 7.176, 23.927], [1.614, 7.007, 18.735], [2.296, 5.424, 24.347], [9.28, 9.027, 20.735], [2.297, 1.931, 24.34], [4.553, 5.807, 15.514], [2.928, 1.459, 16.968], [8.275, 1.807, 18.804], [3.732, 5.429, 22.815], [8.982, 8.93, 22.825], [5.099, 1.93, 24.285], [10.57, 3.666, 20.235], [7.54, 1.929, 24.344], [7.093, 2.216, 17.218], [7.109, 0.125, 18.95], [8.984, 1.929, 22.823], [10.709, 7.078, 20.269], [3.731, 1.931, 22.81], [6.52, 8.881, 20.618], [9.29, 1.671, 20.627], [10.394, 7.176, 22.342], [1.296, 5.293, 20.413], [2.608, 5.302, 18.761], [8.161, 5.553, 18.717], [5.141, 7.178, 22.333], [5.297, 3.73, 20.284], [4.082, 0.424, 16.941], [9.736, 3.667, 16.546], [2.02, 5.393, 16.569], [8.688, 8.995, 14.425], [10.325, 0.343, 15.932], [7.159, 1.61, 14.767], [9.684, 0.034, 18.506], [5.91, 3.613, 15.569], [9.673, 4.941, 17.341], [4.714, 4.458, 14.148], [6.766, 8.1, 15.866], [2.816, 3.882, 14.706], [8.471, 3.538, 15.581], [1.507, 3.596, 18.615], [7.086, 2.731, 15.811], [4.042, 1.953, 20.7], [8.29, 8.117, 15.658], [10.194, 9.928, 17.046], [8.956, 6.817, 15.67], [0.782, 8.968, 17.424], [6.496, 2.281, 20.068], [3.6, 9.442, 17.107], [1.134, 5.607, 14.108], [0.448, 3.705, 15.546], [9.304, 7.24, 18.835], [1.679, 4.72, 15.269], [8.754, 9.078, 16.912]]}, "run_times": ["melt and quench of 2 cells with the learned potential PET-MAD, 64 runs (172 atoms): 2,113 to 5,304 s each on 4 vCPUs (AMD EPYC, Intel Xeon).", "r²SCAN relaxation, 128 runs (172 atoms): 117 to 1,075 s each on 16 vCPUs (AMD EPYC, Intel Xeon).", "HSE06 single point, 4 runs (172 atoms): 440 to 732 s each on 16 vCPUs (AMD EPYC, Intel Xeon)."]}